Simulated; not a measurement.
{"formula": "NaCuCrCl6", "space_group": "C2", "property": "effective masses", "method": {"name": "r²SCAN+U without spin–orbit coupling or phonons, as the bare bands' conductivity masses, averaged over each edge's carriers at 300 K", "program": "The DFT code and BoltzTraP2 26.3.1"}, "notes": ["A carrier's mass is the harmonic mean over directions.", "The distance to the next band is the least at one k-point, among the states within 0.1 eV of the edge.", "The moments are held in their order, which a real crystal may have lost at 300 K. Another order, even of nearly the same energy, can halve or double a heavy mass.", "Values are capped at 50 mₑ. A heavier mass is only rough, and the interpolation's noise can make it far too light.", "These masses can depend strongly on the U, and with the same U two codes differed by a quarter in one of our tests. Real carriers in such a crystal may hop as small polarons, which are left out.", "The remaining notes are on the crystal's structure and ground state.", "r²SCAN binds monovalent Cu in halides too weakly against divalent Cu and the metal, by 0.3 to 0.5 eV for each Cu atom in our tests against measurement. So it makes the real CuCl, CuBr and CuI unstable, and halides with less Cu too stable.", "r²SCAN+U can choose the wrong magnetic order, or give one to a crystal that really has none."], "caution": "Some of these results are doubtful; see the notes after them.", "values": {"electron_mass_mₑ": 23, "electron_masses_by_direction_mₑ": {"along b": 8.1, "at 5° from the normal to the ab plane": "over 50", "at 5° from a": "over 50"}, "electron_density_of_states_mass_mₑ": 17, "effective_density_of_conduction_states_at_300_K_per_cm3": 1.8e+21, "distance_to_the_next_conduction_band_of_its_spin_eV": 1.29, "hole_mass_mₑ": 4.4, "hole_masses_by_direction_mₑ": {"at 2° from [10−1]": 1.5, "at 4° from [101]": "over 50", "along b": "over 50"}, "hole_density_of_states_mass_mₑ": 8.1, "effective_density_of_valence_states_at_300_K_per_cm3": 5.8e+20, "distance_to_the_next_valence_band_of_its_spin_eV": 0.37}, "structure": {"cell": {"a": 6.381, "b": 10.404, "c": 6.137, "beta": 93.07}, "sites": [["Na", "2a", 0, 0, 0], ["Cu", "2b", 0, 0.6702, 0.5], ["Cr", "2b", 0, 0.3331, 0.5], ["Cl", "4c", 0.1315, 0.5054, 0.7236], ["Cl", "4c", 0.1622, 0.1869, 0.7373], ["Cl", "4c", 0.1892, 0.8253, 0.7002]], "relaxed_in": "r²SCAN+U (U = 1 eV on Cr)", "starting_structure": "a calculated one from the Alexandria database"}, "ground_state": {"method": "r²SCAN+U", "program": "dft", "energy_above_hull_meV_per_atom": 28, "magnetic_order": "antiferromagnetic"}, "notes_on_the_results": {"notes": ["Electrons: 8.10 mₑ along b, 200 at 5° from the normal to the ab plane and 450 at 5° from a, with a harmonic mean of 23.0. Their density-of-states mass, with all bands and valleys, is 17.2 mₑ. At the edge's own wavevector, the next band of its spin lies 1.33 eV higher. Among the states within 0.1 eV of the edge, that vertical distance falls to about 1.29 eV.", "Holes: 1.51 mₑ at 2° from [10−1], 62 at 4° from [101] and 130 along b, with a harmonic mean of 4.36. Their density-of-states mass, with all bands and valleys, is 8.08 mₑ. At the edge's own wavevector, the next band of its spin lies 0.42 eV lower. Among the states within 0.1 eV of the edge, that vertical distance falls to about 0.37 eV.", "The gap of these bands, 0.75 eV, is well under HSE06's, 2.70, but HSE06 can overstate the gaps of such compounds, so either may be the nearer.", "The magnetic cell is twice as large as the crystal's primitive cell. That folds the bands, so the next band can be the same one, brought from another wavevector.", "The remaining notes are on the crystal's structure and ground state.", "The crystal's relaxation began in space group P312 with 9 atoms in the primitive cell, and didn't keep that symmetry.", "The crystal has moments on Cu, which has no U, and in our tests on such compounds the gap in r²SCAN+U was typically a third of HSE06's."], "on_the_method": {"known_error": "We have no test on magnets or on bands as narrow as its electrons' and holes', whose masses depend strongly on the functional and the U, and whose real carriers often hop as small polarons."}}, "run_times": {"this_property": ["r²SCAN+U single point with band energies, 5 runs (18 atoms, 90 k-points, spin-polarised): from 59 s (bands at 50 k-points) to 3.0 min (bands at 320 k-points) on 16 vCPUs (Intel Xeon), summing to 10 min.", "BoltzTraP2, band interpolation and Boltzmann transport (18 atoms, 6 bands, 565 irreducible k-points): 4 s on 4 vCPUs (AMD EPYC).", "Together these used 2.7 vCPU-hours."]}}